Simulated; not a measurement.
{"material": "amorphous SiO₂/largely crystalline HfO₂ with an oxide layer of 50% Ga and 50% Sn", "family": "dipole layers between amorphous silica and largely crystalline hafnia", "design": {"dopant": "Sn", "codopant": "Ga", "share": 50}, "added_cations_1e14_per_cm2": {"Ga": 3.63, "Sn": 3.63}, "method": "Learned potentials made this structure. NEP89 quenched the two films, and PET-MAD relaxed them, and then, with every mass set to 25 u, melted the middle of the stack at 5000 K, held it at 3200 K for 4.5 ps, cooled it to 1400 K in 9 ps and then to 100 K, and relaxed it. r²SCAN in our DFT code at 500 eV (PAW, Γ point, dipole correction) then relaxed it for up to 12 steps, towards 0.12 eV/Å. Atoms tagged 0 stayed where the potentials put them, and those tagged 2 moved as one body. The undoped stacks' and crystalline oxides' values were calculated beforehand in our DFT code, with the same PAW files. A threshold shift is the vacuum step of a blank, which is the same stack with a layer of HfO₂, less this stack's.", "check_against_measurements": {"summary": "This method missed its check against measured shifts twice. At first, against the stack with no layer, only three of La, Al, Y, Mg and Sc had the right sign, where four were asked. The blank was brought in after that, and Ti, Ta, Sr and three lanthanides were tried, the last with Y standing in for them in the melt. Differences between layers were then 0.32 V off (root mean square), where 0.25 was allowed and predicting no change gives 0.44. Against the blank, ten of the 11 shifts were too negative, and two of the three measured as positive weren't reproduced. The most negative shift was about twice the largest reported for it, and for the four new elements with negative measured shifts, differences were no better than predicting none. So the check supports a large change's direction, and not its size. Most measured doses are unknown, and two values are inferred from abstracts. The other elements, and the gap, thickness and energy, are unchecked.", "properties": {"threshold shift": {"bar": "missed, with differences between layers 0.32 V off, where 0.25 was allowed and predicting no change gives 0.44, and two of three measured positive shifts not reproduced", "least_change_taken_as_resolved": "0.75 V"}}}, "limits": "There is no silicon channel, gate metal or fixed charge, and the layer was put at the interface by hand. The potentials have no explicit long-range electrostatics. PET-MAD's energies favour large dipoles more than r²SCAN's do, so it probably exaggerates differences between layers. The slab's free faces can set its gap. The melt's height is fixed by an assumed volume for each oxide, which the added thickness mostly repeats.", "zero_of_the_shifts": "The blank only adds HfO₂ to HfO₂, which should shift nothing, yet its vacuum step lies 0.26 ± 0.05 V from that of the stack with no layer, for an unknown cause. So the zero of these shifts is unsure by about that much, and those from the blank were mostly more negative than the measured ones.", "cells": 122, "threshold_shift_V": {"mean": 0.035, "standard_error": 0.071}, "added_thickness_angstrom": {"mean": 2.432, "standard_error": 0.025}, "slab_gap_r2SCAN_plus_HSE06_opening_eV": {"mean": 3.916, "standard_error": 0.062}, "energy_per_cation_from_crystalline_oxide_eV": {"mean": 0.567, "standard_error": 0.032}, "single_cells_shifts_V": [-0.94, -0.3, -0.75, -0.05, -0.16, 1.85, 0.39, -0.78, 0.79, -1.11, 0.48, -0.13, 0.25, -0.2, -0.5, 0.47, -0.4, -1.37, -0.29, -1.21, -0.33, -0.9, 0.38, -0.16, 0.39, 0.32, -0.37, 0.42, -0.21, 1.23, -0.39, -0.48, 0.67, -0.75, -1.15, 0.6, 0.17, 1.63, 2.48, 0.2, -0.89, 0.1, 0.61, 1.0, 0.94, -0.36, 0.33, -0.57, -0.78, 0.66, 0.44, -0.35, -0.72, -0.26, -0.32, 0.39, -0.07, -0.29, -0.58, -0.42, -0.14, 0.92, 0.34, 0.07, -0.15, -0.43, 1.44, -0.79, 0.9, 0.24, -0.6, -0.2, -0.8, 0.23, -0.25, 0.54, 0.68, 0.48, -0.03, 0.11, 0.6, -0.41, -0.42, -1.05, -0.28, 0.58, 1.04, 2.21, -0.02, -0.43, 0.09, 0.16, 1.2, 0.13, -0.62, 0.97, -1.44, 1.04, -0.66, 1.0, -0.21, 0.65, -1.16, 0.18, -0.25, 0.02, 1.0, -0.96, 0.04, 0.3, -0.58, 0.14, -0.29, 0.73, 1.5, -0.0, 1.88, -1.98, -0.51, -1.65, 0.83, -0.21], "report": "Means over 122 cells, each ± its standard error. Learned potentials melted, quenched and relaxed them, and r²SCAN relaxed their middles further.\nLeft out: 6 because the gap was under 0.2 eV.\nThreshold shift from the blank: +0.04 ± 0.07 V. Single cells scatter by 0.78 V, with quartiles of −0.43, −0.04 and +0.48 V.\nThat is a dipole of +0.01 ± 0.03 D for each added cation, counted positive where the hafnia's side is positive.\nFrom the stack with no layer, the shift would be +0.30 ± 0.08 V. The check against measurements didn't settle which zero is better.\nFormal ionic charges on the same atoms, with no electronic screening, would give −1.05 ± 0.35 V from the blank.\nIn 4 of the cells, HSE06 at fixed atoms moves the shift by −0.03 ± 0.02 V. That isn't included.\nNo measured shift was compared for Ga.\nNo measured shift was compared for Sn.\nGa: effective coordination number 4.1, with Ga–O bonds of 1.87 Å. Of its oxygens, 33% also bind Si and 60% Hf. Its depths have a standard deviation of 2.0 Å.\nSn: effective coordination number 4.8, with Sn–O bonds of 2.02 Å. Of its oxygens, 35% also bind Si and 56% Hf. Its depths have a standard deviation of 1.9 Å.\nAgainst the stack with no layer, Si–O–Si bridges change by −2.1 ± 0.2 a cell, and oxygens on just one Si by +4.3 ± 0.4. Against the blank, whose HfO₂ itself opens about two bridges, they change by −0.1 ± 0.2 and +0.2 ± 0.4.\nCells with an O–O bond: 2.\nThickness added to the stack with no layer: +2.43 ± 0.03 Å. The melt was held 2.41 Å taller, by an assumed 33.2 Å³ for each added cation with its oxygen, so this thickness mostly repeats an input.\nGap of the whole slab: 3.92 ± 0.06 eV, against 5.10 in the blank. It is r²SCAN's mean of 2.84 eV, plus the 1.08 eV that HSE06 adds in 4 of the cells.\nIn r²SCAN the highest filled state lies 95% on O, with 30% in the two unmelted outer layers. In r²SCAN the lowest empty state lies 57% on O, 29% on Sn, 6% on Hf, with 2% in the two unmelted outer layers. A state's shares are as our DFT code divides it among the atoms, and another division would give other shares.\nEnergy to take in a cation from Ga₂O₃ (space group 12, relaxed in r²SCAN in VASP) and SnO₂ (space group 136, relaxed in r²SCAN in VASP): +0.57 ± 0.03 eV. It includes what the fast quench leaves in the glass.\nr²SCAN's root mean square force on the melted atoms was 0.21 eV/Å before it relaxed them. The largest force left in a cell has a median of 0.11 eV/Å, and is at most 2.94.", "run_times": ["melt and quench of 2 cells with the learned potential PET-MAD, 64 runs (166 atoms): 2,485 to 5,979 s each on 4 vCPUs (AMD EPYC, Intel Xeon).", "r²SCAN relaxation in our DFT code, 128 runs (166 atoms): 150 to 1,558 s each on 16 vCPUs (AMD EPYC, Intel Xeon).", "HSE06 single point in our DFT code, 4 runs (166 atoms): 434 to 637 s each on 16 vCPUs (AMD EPYC)."]}